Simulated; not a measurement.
{"reaction": "MoMeCl5 → MoCl5 + Me", "what": "Loss of Me from pentachloro(methyl)molybdenum as a radical, in the gas", "ligands": {"Me": "methyl"}, "about": "Each species is calculated as one uncharged molecule in vacuum, in its lowest form found, whatever its form in a real solid, liquid or vapour. Molecules are chosen to fill series, and some have never been made.", "series": ["Loss of X from MoCl5X as a radical, in the gas", "Loss of Me from MoMeZ5 as a radical, in the gas"], "method": {"program": "The DFT code, in Gaussian basis sets, with all electrons and scalar relativity (X2C).", "structures": "Shapes, conformers and spins were searched with the learned potential OrbMol-v2. The lowest few of each spin were then relaxed in PBE0-D3(BJ), which also gave the harmonic vibrations. That used x2c-TZVPPall on C and H, and the energies' basis on other atoms.", "energies": "Single points on those structures, each with a search for lower electronic states, in x2c-TZVPPall (quadruple zeta from K on) with added diffuse functions, and with no counterpoise correction. Open shells are unrestricted, and so is a singlet where that lowers it. Each species has the spin that is lowest in ωB97M-V, which is the main method. ωB97M(2) is a double hybrid. Its second-order term can fail badly for a partly filled d shell, above all in the first row.", "CCSD(T)": "On restricted Hartree–Fock orbitals, in x2c-TZVPPall, plus MP2's change on going to x2c-QZVPPall with added diffuse functions. Hf to Hg instead have cc-pwCVTZ-PP and cc-pwCVQZ-PP, with core potentials. The valence is correlated, with any shells just under it, and the rest is frozen. It isn't extrapolated to a complete basis.", "thermal_terms": "An ideal gas at 1 bar, of rigid rotors with PBE0-D3(BJ)'s unscaled harmonic vibrations. The entropy of modes under about 100 cm⁻¹ is damped by Grimme's formula. Only one conformer counts, so entropies and free energies of floppy molecules are rough. All the methods share these terms, and the spin–orbit shift.", "charges_and_bond_orders": "Intrinsic charges and spin populations come from the DFT code's own form of intrinsic atomic orbitals, and bond orders are Wiberg–Mayer indices in similar orbitals.", "spin_orbit_coupling": "Its shift is that of self-consistent two-component PBE0, in a triple-zeta basis with spin–orbit core potentials on heavy atoms. A light degenerate radical has its first-order lowering instead, and a free F, Cl or Br atom has its hydride's shift plus that lowering (an atom's from the DFT code's built-in PBE atom)."}, "check_against_measurements": "On 30 measured transition metals' bond enthalpies (nearly all to F, Cl or methyl, and none of them to Zr or Hf), ωB97M-V is off by a mean of 18 kJ/mol (4.8%), and passes the marks that were set beforehand. Its changes between like molecules are 23% off, and 47 of the 49 clear ones have the right sign. The other methods' mean errors are PBE0-D3(BJ) 3.7%, r²SCAN-D4 6.2%, ωB97M(2) 5.3%, CCSD(T) 3.8% on 25. CCSD(T)'s leaves out 1 case with a free Cu atom or opposed spins, withheld by a rule made after this check showed that such values can be far off.", "check_of_the_search": "Of 139 random reactions that were searched again, with 2.5 times the effort and other random starts, 0 of 263 species and 2 of 32 saddles came out over 4 kJ/mol lower. The largest fall in a barrier was 41 kJ/mol (13%). The reaction enthalpies moved by a mean of 0.1 kJ/mol (0.04%). That leaves out 1 whose repeat hadn't ended.", "products_less_reactants": {"enthalpy_at_298_K_kJ_per_mol": {"ωB97M-V": 36.9, "PBE0-D3(BJ)": 44.1, "r²SCAN-D4": 48.5, "ωB97M(2)": 62.6, "CCSD(T)": 61.1}, "agreement": "The 5 values agree on its sign. They span 26 kJ/mol, or 70% of ωB97M-V's.", "its_parts_kJ_per_mol": {"ωB97M-V electronic energy": 51.3, "spin–orbit shift": -1.6, "PBE0-D3(BJ) zero-point energy": -18.8, "heating to 298 K": 6.0}, "PBE0-D3(BJ)_entropy_at_298_K_J_per_mol_K": 160, "ωB97M-V_Gibbs_energy_at_1_bar_kJ_per_mol": {"298 K": -11, "500 K": -43, "700 K": -75}, "D3(BJ)_dispersion's_part_of_PBE0's_value_kJ_per_mol": 14.5}, "the_broken_bond_in_PBE0-D3(BJ)": {"ligand": "Me", "distances_Å": {"Mo–C": 2.15}, "bond_order": 0.86, "relaxed_force_constant_N_per_m": 146, "ligand's_intrinsic_charge_e": -0.04, "ligand's_Bader_charge_e": -0.05, "electronic_energy_to_part_the_unrelaxed_fragments_kJ_per_mol": 149, "their_relaxation_afterwards_kJ_per_mol": {"the rest": -70, "the ligand": -20}}, "ceilings_on_the_rate": {"method": "A rough ceiling, as no path was searched: the equilibrium constant, times the rate at which the two products would rejoin if every collision of hard spheres 5 Å across did so, and at most kT/h. A barrier to rejoining, a change of spin or the need to line up makes the real rate lower, perhaps by powers of ten. It's the forward rate alone, in the high-pressure limit, so a small molecule at a reactor's pressure can be far slower, and a surface far faster. The rates aren't checked against measurements, and an error of 10 kJ/mol changes one 8-fold at 300 °C. The methods share their entropies, whose error can be tenfold too, and isn't in the spread.", "200 °C": {"log10_of_the_rate_per_s": {"ωB97M-V": 13.0, "PBE0-D3(BJ)": 13.0, "r²SCAN-D4": 13.0, "ωB97M(2)": 11.5, "CCSD(T)": 11.6}, "spread_across_methods_in_powers_of_ten": 1.5, "at the cap that kT/h sets": ["ωB97M-V", "PBE0-D3(BJ)", "r²SCAN-D4"]}, "300 °C": {"log10_of_the_rate_per_s": {"ωB97M-V": 13.1, "PBE0-D3(BJ)": 13.1, "r²SCAN-D4": 13.1, "ωB97M(2)": 12.6, "CCSD(T)": 12.8}, "spread_across_methods_in_powers_of_ten": 0.5, "at the cap that kT/h sets": ["ωB97M-V", "PBE0-D3(BJ)", "r²SCAN-D4"]}, "400 °C": "In every method it's at the cap that kT/h sets, 10^13.1 per s, so the energies don't limit it."}, "species": [{"species": "MoMeCl5", "name": "pentachloro(methyl)molybdenum", "formula": "CH3Cl5Mo", "spin": "singlet", "starts_relaxed": {"by the learned potential": 16, "by DFT, until clearly higher": 2}, "in_PBE0-D3(BJ)": {"bonds_to_the_centre": [{"ligand": "Me", "count": 1, "distances_Å": {"Mo–C": 2.15}, "bond_order": 0.86, "relaxed_force_constant_N_per_m": 146, "ligand's_intrinsic_charge_e": -0.04}, {"ligand": "Cl", "count": 3, "distances_Å": {"Mo–Cl": 2.255}, "bond_order": 0.98, "relaxed_force_constant_N_per_m": 219, "ligand's_intrinsic_charge_e": -0.21}, {"ligand": "Cl", "count": 1, "distances_Å": {"Mo–Cl": 2.285}, "bond_order": 0.85, "relaxed_force_constant_N_per_m": 204, "ligand's_intrinsic_charge_e": -0.29}, {"ligand": "Cl", "count": 1, "distances_Å": {"Mo–Cl": 2.389}, "bond_order": 0.75, "relaxed_force_constant_N_per_m": 147, "ligand's_intrinsic_charge_e": -0.35}], "angles_degrees": {"C–Mo–Cl": [73, 81, 115, 151], "Cl–Mo–Cl": [78, 87, 93, 94, 95, 101, 102, 157, 172]}, "centre's_charge_e": {"intrinsic": 1.25, "Bader": 2.14}, "dipole_moment_D": 1.97, "highest_filled_level_eV": -8.02, "orbital_gap_eV": 2.84, "zero_point_energy_kJ_per_mol": 114.7, "entropy_at_298_K_J_per_mol_K": 436, "strongest_harmonic_infrared_bands_[cm⁻¹,km/mol]": [[338, 32], [394, 116], [408, 237], [462, 49], [712, 42]], "atoms_Å": "Mo 0.000 0.000 0.000; C 0.899 1.148 1.580; H 1.346 2.075 1.250; H 1.548 0.571 2.224; H -0.092 1.314 2.041; Cl -0.361 2.074 -0.807; Cl -2.269 -0.229 0.146; Cl 2.355 0.039 -0.397; Cl 0.171 -1.170 -1.908; Cl 0.152 -1.617 1.566"}}, {"species": "MoCl5", "name": "molybdenum pentachloride", "formula": "Cl5Mo", "spin": "doublet", "⟨S²⟩_in_ωB97M-V": 0.757, "starts_relaxed": {"by the learned potential": 16, "by DFT, until clearly higher": 6}, "in_PBE0-D3(BJ)": {"bonds_to_the_centre": [{"ligand": "Cl", "count": 2, "distances_Å": {"Mo–Cl": 2.229}, "bond_order": 1.02, "relaxed_force_constant_N_per_m": 234, "ligand's_intrinsic_charge_e": -0.21}, {"ligand": "Cl", "count": 2, "distances_Å": {"Mo–Cl": 2.291}, "bond_order": 0.89, "relaxed_force_constant_N_per_m": 210, "ligand's_intrinsic_charge_e": -0.31}, {"ligand": "Cl", "count": 1, "distances_Å": {"Mo–Cl": 2.205}, "bond_order": 1.07, "relaxed_force_constant_N_per_m": 226, "ligand's_intrinsic_charge_e": -0.17}], "angles_degrees": {"Cl–Mo–Cl": [89, 93, 119, 121, 174]}, "centre's_charge_e": {"intrinsic": 1.2, "Bader": 2.09}, "centre's_intrinsic_spin_population": 0.89, "dipole_moment_D": 0.82, "highest_filled_level_eV": -7.73, "orbital_gap_eV": 2.44, "zero_point_energy_kJ_per_mol": 17.7, "entropy_at_298_K_J_per_mol_K": 401, "strongest_harmonic_infrared_bands_[cm⁻¹,km/mol]": [[151, 13], [180, 4], [396, 198], [429, 148], [452, 115]], "atoms_Å": "Mo 0.000 0.000 0.000; Cl -1.721 0.029 -1.417; Cl -1.262 -1.284 1.418; Cl 0.102 1.559 1.590; Cl 1.571 -1.539 -0.168; Cl 1.106 1.438 -1.401"}}, {"species": "Me", "name": "methyl radical", "formula": "CH3", "smiles": "[CH3]", "spin": "doublet", "⟨S²⟩_in_ωB97M-V": 0.753}], "run_times": ["search over shapes, conformers and spins, with the learned potential OrbMol-v2, 3 runs (4 to 10 atoms): 14 to 36 s each on 4 vCPUs (AMD EPYC).", "PBE0-D3(BJ) relaxations and vibrations, in the DFT code (10 atoms): 204 s on 8 vCPUs (AMD EPYC).", "single points in four functionals, with PBE0's charges and bond orders, in the DFT code (10 atoms): 179 s on 8 vCPUs (AMD EPYC).", "PBE0-D3(BJ) relaxations and vibrations, in the DFT code, 2 runs (4 to 6 atoms): 14 to 1,957 s each on 4 vCPUs (AMD EPYC, Intel Xeon).", "single points in four functionals, with PBE0's charges and bond orders, in the DFT code, 2 runs (4 to 6 atoms): 15 to 144 s each on 4 vCPUs (AMD EPYC).", "PBE0 single points without and with spin–orbit coupling, in the DFT code, 3 runs (4 to 10 atoms): 3 to 94 s each on 4 vCPUs (AMD EPYC).", "CCSD(T) in a triple-zeta basis, and MP2 in a quadruple-zeta one, in the DFT code, 2 runs (6 to 10 atoms): 157 to 484 s each on 16 vCPUs (AMD EPYC).", "CCSD(T) in a triple-zeta basis, and MP2 in a quadruple-zeta one, in the DFT code (4 atoms): 4 s on 4 vCPUs (AMD EPYC).", "PBE0-D3(BJ) single points of the two unrelaxed fragments, in the DFT code (6 atoms): 18 s on 4 vCPUs (AMD EPYC)."]}